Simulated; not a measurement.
{"formula": "CaRhF5", "space_group": "C2/c", "property": "Seebeck coefficient against doping and temperature", "of": {"carriers": "electrons"}, "method": {"name": "Boltzmann equation at a constant relaxation time, on r²SCAN's bands with spin–orbit coupling", "program": "The DFT code and BoltzTraP2 26.3.1", "known_error": "In our only tests with gaps over 1 eV in r²SCAN, on three oxides and TiCoSb, whose gaps reach 2.2 eV, it fell short of all 14 measured coefficients, typically by a third."}, "notes": ["BoltzTraP2 interpolated the bands from 339 k-points that symmetry leaves distinct, and misses further points near the edges by about 1 meV.", "Each mass is that of one parabolic band with as many electrons and the same conductivity or Seebeck coefficient. Those are of the electrons alone, and count the undoped crystal's own among them.", "While one sign of carrier conducts, the coefficient depends on how the relaxation time changes with energy, and not on its length. The second set of values has scattering in proportion to the density of states, which in doped crystals missed measurements by more, nearly always falling short, and sometimes had the wrong sign.", "Doping only moves the Fermi level in the static crystal's bands, which is crude at 10²¹ per cm³. Phonon drag and polarons are left out, and whether the crystal can be so doped or so heated isn't calculated.", "The remaining notes are on the crystal's structure and ground state.", "In our tests on compounds of Rh, Ir, Pd, Pt or Au with oxygen or a halogen, the gap in r²SCAN was typically 30 to 50% narrower than HSE06's, which may itself be too wide."], "caution": "Some of these results are doubtful; see the notes after them.", "structure": {"cell": {"a": 9.096, "b": 6.588, "c": 7.59, "beta": 114.59}, "sites": [["Ca", "4e", 0, 0.459, 0.25], ["Rh", "4a", 0, 0, 0], ["F", "4e", 0, 0.0925, 0.25], ["F", "8f", 0.0124, 0.2981, 0.9713], ["F", "8f", 0.2356, 0.0254, 0.6226]], "relaxed_in": "r²SCAN", "starting_structure": "a calculated one from the Alexandria database"}, "values": {"net_doping_per_cm3": [1e+18, 1e+19, 1e+20, 1e+21], "seebeck_coefficient_microvolt_per_K": {"300 K": [-718, -520, -323, -131], "600 K": [-771, -572, -374, -172], "900 K": [-715, -594, -396, -194]}, "seebeck_coefficient_with_scattering_by_density_of_states_microvolt_per_K": {"300 K": [-693, -495, -305, -151], "600 K": [-797, -599, -402, -209], "900 K": [-790, -632, -435, -234]}, "seebeck_coefficient_by_axis_microvolt_per_K": {"best conducting": {"300 K": [-723, -525, -328, -135], "600 K": [-774, -576, -377, -175], "900 K": [-723, -596, -399, -196]}, "second": {"300 K": [-663, -464, -266, -59], "600 K": [-701, -502, -303, -96], "900 K": [-592, -523, -326, -122]}, "third": {"300 K": [-650, -452, -255, -63], "600 K": [-697, -499, -300, -93], "900 K": [-245, -514, -327, -125]}}, "conductivity_over_relaxation_time_1e18_per_ohm_m_s": {"300 K": [0.015, 0.15, 1.5, 15], "600 K": [0.014, 0.14, 1.4, 14], "900 K": [0.02, 0.14, 1.4, 14]}, "conductivity_over_relaxation_time_by_axis_1e18_per_ohm_m_s": {"best conducting": {"300 K": [0.041, 0.41, 4.1, 41], "600 K": [0.041, 0.41, 4.1, 41], "900 K": [0.059, 0.42, 4.1, 41]}, "second": {"300 K": [0.0029, 0.029, 0.28, 1.8], "600 K": [0.0017, 0.017, 0.16, 1.2], "900 K": [0.0018, 0.012, 0.12, 0.91]}, "third": {"300 K": [0.0008, 0.0079, 0.075, 0.47], "600 K": [0.00044, 0.0044, 0.042, 0.31], "900 K": [0.00058, 0.0031, 0.03, 0.23]}}, "undoped_seebeck_coefficient_microvolt_per_K": {"600 K": -855, "900 K": -650}, "undoped_seebeck_coefficient_with_scattering_by_density_of_states_microvolt_per_K": {"600 K": -1091, "900 K": -810}, "undoped_seebeck_coefficient_by_axis_microvolt_per_K": {"best conducting": {"600 K": -878, "900 K": -671}, "second": {"600 K": -735, "900 K": -428}, "third": {"600 K": 95, "900 K": 202}}, "undoped_conductivity_over_relaxation_time_1e18_per_ohm_m_s": {"600 K": 0.00013, "900 K": 0.012}, "undoped_conductivity_over_relaxation_time_by_axis_1e18_per_ohm_m_s": {"best conducting": {"600 K": 0.00036, "900 K": 0.033}, "second": {"600 K": 1.5e-05, "900 K": 0.0011}, "third": {"600 K": 6.8e-06, "900 K": 0.00052}}, "undoped_carriers_of_each_sign_per_cm3": {"600 K": 7600000000000000.0, "900 K": 7.3e+17}, "fermi_level_above_the_conduction_band_bottom_eV": {"300 K": [-0.15, -0.09, -0.03, 0.05], "600 K": [-0.35, -0.23, -0.11, 0.03], "900 K": [-0.53, -0.38, -0.2, 0.0]}, "conductivity_mass_in_electron_masses": {"300 K": [1.9, 1.9, 1.9, 1.9], "600 K": [1.9, 1.9, 1.9, 2.0], "900 K": [2.0, 2.0, 2.0, 2.0]}, "seebeck_mass_in_electron_masses": {"300 K": [5.7, 5.7, 5.7, 5.0], "600 K": [4.3, 4.3, 4.2, 3.8], "900 K": [3.4, 3.4, 3.4, 3.0]}, "highest_power_factor_over_relaxation_time_1e10_W_per_m_K2_s": {"300 K": 26, "600 K": 43, "900 K": 53}, "doping_at_that_power_factor_per_cm3": {"300 K": 7e+20, "600 K": 9e+20, "900 K": 1e+21}, "seebeck_coefficient_at_that_power_factor_microvolt_per_K": {"300 K": -165, "600 K": -179, "900 K": -194}, "gap_of_these_bands_eV": 1.26}, "ground_state": {"method": "r²SCAN", "program": "dft", "energy_above_hull_meV_per_atom": 33, "magnetic_order": "none"}, "notes_on_the_results": {"notes": ["The undoped crystal's own electrons and holes change the coefficient by 10 μV/K or more up to 10¹⁸ per cm³ at 900 K, and the second set's often at heavier doping and lower temperature too. Those values hang on the gap, and on giving electrons and holes the same relaxation time. r²SCAN usually makes a gap too narrow. HSE06 gives these bands a gap of 3.11 eV.", "The bands have a gap of 1.26 eV, against a gap of 1.28 eV without spin–orbit coupling.", "Within 0.3 eV of their bottom, the conduction bands have minima at the zone-boundary point k = (1, 0, 0) (one valley) and at Γ (one valley, 0.01 eV higher). Here k is in the reciprocal axes of the conventional cell. Valleys with a barrier of under 15 meV between them count as one.", "The undoped values hang on the gap, and the coefficient above all on the assumption that electrons and holes have the same relaxation time. At 600 K they hold only for a perfect crystal, since a real one's defects can outnumber so few carriers. At 600 K the coefficient can be tens of μV/K off, since the sums count no state over 18 kT from the Fermi level. At 300 K the gap is too wide for the sums to give them.", "The values without an axis are for grains of all orientations side by side. In so low a symmetry the axes are the conductivity's principal ones, which are found anew at each doping and temperature. It can conduct under 5% as well along the second and along the third as it does at best, so the coefficient there is of little use, and a few carriers of the other sign can set it.", "The highest power factor is sought among the dopings of 10¹⁷ to 10²¹ per cm³ that give the coefficient the carriers' own sign, and leave the Fermi level within 0.5 eV of the gap. At 900 K it is still rising at one of those limits."]}, "run_times": {"this_property": ["r²SCAN+SOC single point with band energies, 3 runs (14 atoms, 48 k-points): from 11 s (bands at 57 k-points) to 52 s (bands at 50 k-points) on 16 vCPUs, summing to 1.7 min.", "BoltzTraP2, band interpolation and Boltzmann transport (14 atoms, 8 bands, 339 irreducible k-points): 5 s on 4 vCPUs (Intel Xeon).", "BoltzTraP2, band interpolation and search for valleys (14 atoms, 8 bands, 339 irreducible k-points): 3 s on 4 vCPUs (Intel Xeon).", "Together these used 28 vCPU-minutes."]}}